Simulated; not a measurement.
{"formula": "CaRh4As3", "space_group": "P4/mmm", "property": "Bader charges", "method": {"name": "r²SCAN, with Bader's analysis of the density", "program": "our DFT code", "known_error": "In our tests on over 100 crystals, our DFT code's and VASP's mean charges of an element differed by 0.01 e in the median, and by about 0.3 e at most, in perchlorates, where our DFT code's match a calculation with all the electrons."}, "notes": ["Sites are numbered by element in the order of the structure's list, and are given only where an element's atoms differ by 0.05 e or more.", "A Bader charge is not an oxidation state: in a salt it's usually smaller, and in an alloy it also counts how the atoms share the space.", "Our own script averages the atoms' charges, and gives any maximum of the density on a bond between two like atoms of a non-metal or metalloid to those atoms.", "Electrons between the atoms, as in an electride, count as an atom's unless the density has a maximum there."], "values": {"mean_charges_e": {"Ca": 1.43, "Rh": -0.25, "As": -0.15}, "charges_of_unlike_sites_e": {"As1": 0.15, "As2": -0.29}, "mean_basin_volumes_Å3": {"Ca": 13.2, "Rh": 17.5, "As": 17.3}}, "structure": {"cell": {"a": 4.084, "c": 8.094}, "sites": [["Ca", "1a", 0, 0, 0], ["Rh", "4i", 0, 0.5, 0.3215], ["As", "1b", 0, 0, 0.5], ["As", "2h", 0.5, 0.5, 0.1609]], "relaxed_in": "r²SCAN", "starting_structure": "a calculated one from the Alexandria database"}, "ground_state": {"method": "r²SCAN", "program": "our DFT code", "energy_above_hull_meV_per_atom": 38, "magnetic_order": "none"}, "run_times": {"this_property": ["Our DFT code, r²SCAN single point with Bader charges (8 atoms, 648 k-points): 27 s on 4 vCPUs (AMD EPYC)."]}}